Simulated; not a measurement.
{"formula": "Sc4NiRh2", "space_group": "R-3m", "property": "relaxed structure and formation energy", "method": {"name": "r²SCAN", "program": "dft", "known_error": "On alloys and other crystals with few anions or none in our tests, it missed measured formation enthalpies by 0.05 eV per atom and volumes by 1.5% on average. Its competing phases and elements may have used any of our builds. Put on one zero, their energies agreed within 0.13 meV per atom in nine of ten, but about one magnetic run in fifty ended in another state."}, "notes": ["A learned potential took the relaxation's first steps, and DFT finished it. No distortion of lower symmetry was looked for, except any that an order of spins or orbitals brings, so the crystal may be unstable against one.", "The hull is built from a list of measured and predicted phases of these elements, in the same method. Most of those were relaxed by a learned potential and then loosely by DFT, which in a few left the potential's cell as it was.", "In our tests the cohesive energies of 22 transition metals missed by 0.4 eV per atom on average, and a compound carries its elements' errors in proportion.", "The states at the Fermi level are averaged over about 0.1 eV.", "A label such as Sc1 counts that element's sites, in the structure's order.", "The formation energy is relative to hcp Sc (ferromagnetic in r²SCAN, unlike the real metal; the moments lower that metal by about 40 meV per Sc atom), ferromagnetic fcc Ni and fcc Rh.", "Our list of phases has no other structure of this formula, so none was compared."], "structure": {"cell": {"a": 4.485, "c": 22.04}, "sites": [["Sc", "6c", 0, 0, 0.1258], ["Sc", "6c", 0, 0, 0.3769], ["Ni", "3a", 0, 0, 0], ["Rh", "6c", 0, 0, 0.2529]], "relaxed_in": "r²SCAN", "before_relaxation": {"source": "a calculated one from the Alexandria database", "space_group": "R-3m", "cell": {"a": 4.52, "c": 22.137}, "sites": [["Sc", "6c", 0, 0, 0.1259], ["Sc", "6c", 0, 0, 0.3767], ["Ni", "3a", 0, 0, 0], ["Rh", "6c", 0, 0, 0.2524]]}}, "values": {"formation_energy_eV_per_atom": -0.728, "energy_above_hull_meV_per_atom": 30, "cohesive_energy_eV_per_atom": 5.25, "band_gap_eV": 0.0, "states_at_fermi_level_per_eV_per_atom": 0.51, "unenhanced_sommerfeld_coefficient_mJ_per_K2_per_mol_of_atoms": 1.2, "density_g_per_cm3": 5.77, "volume_Å3_per_atom": 18.28, "magnetic_order": "none", "dimensions_of_bonding": 3, "is_polar": false, "nearest_neighbours_Å": {"Sc–Rh": 2.71, "Sc–Ni": 2.76}, "neighbours": {"Sc1": "1 Ni at 2.77 Å, 4 Rh (3 at 2.78 and 1 at 2.80 Å) and 6 Sc (3 at 3.15 and 3 at 3.16 Å)", "Sc2": "4 Rh (3 at 2.71 and 1 at 2.73 Å), 3 Ni at 2.76 Å and 6 Sc (3 at 3.16 and 3 at 3.22 Å)", "Ni": "8 Sc (6 at 2.76 and 2 at 2.77 Å) and 6 Rh at 3.14 Å", "Rh": "8 Sc at 2.71 to 2.80 Å and 3 Ni at 3.14 Å"}, "lowest_mixture_of_other_formulas": [{"formula": "ScRh", "space_group": "Pm-3m", "share_of_atoms": 0.571, "formation_energy_eV_per_atom": -1.075, "structure_is_from": "the Materials Project"}, {"formula": "Sc2Ni", "space_group": "Pnma", "share_of_atoms": 0.429, "formation_energy_eV_per_atom": -0.337, "structure_is_by_analogy": true}], "energy_above_that_mixture_meV_per_atom": 30}, "notes_on_the_results": {"notes": ["The relaxed crystal is itself among the listed phases, one from Alexandria.", "No lower state came from starting with parallel spins."]}, "run_times": {"relaxation_and_ground_state": ["The learned potential PET-OMat, first guess at the structure, which DFT may not use (7 atoms): 8 s on 4 vCPUs (AMD EPYC).", "r²SCAN single point, 5 runs (7 atoms): from 5 s (256 k-points, light settings) to 13 s (256 k-points, spin-polarised, light settings) on 4 vCPUs (AMD EPYC), summing to 54 s.", "r²SCAN relaxation (7 atoms, 338 k-points, 5 steps): 18 s on 4 vCPUs (AMD EPYC).", "r²SCAN single point with band energies (7 atoms, 392 k-points, bands at 180 k-points): 23 s on 4 vCPUs (AMD EPYC).", "Together these used 6.9 vCPU-minutes."]}}